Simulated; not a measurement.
{"property": "XPS core-level shifts at a defect", "host": "cubic BN", "formula": "BN", "space_group": "F-43m", "defect": "Si on a site of B next to Si on a site of B", "symbol": "Si_B–Si_B(0)", "charge": 0, "series": ["Core-level shifts of Si in cubic BN", "Core-level shifts of the host's atoms around a guest on a site of B next to Si on a site of B in cubic BN"], "method": "Every value is calculated by DFT, and not measured, in the plane-wave PAW program VASP 6.6.1. The cell has 216 sites, on a lattice from r²SCAN in our DFT code, with one mean-value k-point, a cutoff of 410 eV and the PAW files B_GW, N and Si_GW. The start is the lowest state of this charge in an earlier search of many sites, shapes and spins, in r²SCAN and HSE06. Its relaxation is in the meta-GGA r²SCAN, as a closed shell. That state's bonds, charges and core levels are used to choose at most three atoms, within 5.5 Å of the defect. On that structure, r²SCAN, the screened hybrid HSE06 and the GGA PBEsol give each one's binding energy as the difference of two total energies (ΔSCF), without and with a whole core hole. Its electron leaves the cell, the valence electrons relax, and the atoms and the other core electrons are held. The hole has no spin, and there is no spin–orbit coupling. Such an energy holds a constant of the PAW file, so only its shift is given, from a reference in the same supercell. Our own code aligns each cell with the perfect one by its far atoms' core levels, and takes out the potential of a charged defect's images, as Kumagai and Oba's point charges (Phys. Rev. B 89, 195205) in the crystal's calculated static permittivity. Bader charges are from critic2, with the smooth valence density summed in the whole density's basins, so they can differ from all-electron ones. The warm-ups start from neutral atoms' density, which in a charged cell draws a harmless warning from VASP's mixer (BRMIX).", "definitions": "A positive shift is to a higher binding energy. It's that between two peaks of one sample, with one Fermi level, in the limit of few defects. A defect that moves the Fermi level also moves all the peaks together, which isn't counted. A charged defect's own potential is counted, with no screening by free carriers or by a nearby defect of the other sign. The initial-state part is from the Kohn–Sham core level in the ground state, and the screening part is the rest, which is negative where the electrons screen the hole better than at the reference. The final state is the one that an SCF with a closed shell reached, and there are no satellites, widths or intensities. Few atoms lie beside a dilute defect, so a shift doesn't show that its peak could be seen. A small v is a vacancy.", "lab_check": "This method missed its lab check, whose mark was a mean miss of 25%. On 36 shifts of a host's atom with one or two known bonds changed, r²SCAN's mean miss was 0.63 eV, or 56% of the measured shifts' mean size (59% in HSE06 and 52% in PBEsol). Of the 34 that were measured at 0.3 eV or more, it gave 33 the right sign and 1 almost no shift, but it gave the smaller shift of Si–H in silicon the wrong sign. All are lines of O, C, Si, Ge or As, so no metal's line was checked, and none was measured at a lone defect in a bulk crystal. They are of the same bond at a surface, at an interface or in a film, where its strain, screening and charge differ. Our shift was too large in 13 of the 14 where our defect was charged (mostly O–H), and too small in 15 of the 22 where it was neutral. On 6 shifts between two forms of a guest, mostly in heavily doped or implanted samples, r²SCAN's mean miss was 2.55 eV (89%), with every sign right. Most of that miss is from two shifts in SiO₂ between forms of opposite charge, which it made about 2.5 times too large.", "known_error": "In our tests in r²SCAN, a cell about twice as large moved 35 shifts at 16 charged defects by a mean 0.02 eV (1.5% of their mean size) and at most 0.08, and 12 shifts at 6 neutral ones by a mean 0.04 eV (6%) and at most 0.15, at a deep defect in silicon. A cutoff of 600 eV with harder PAW files for the light elements moved 20 shifts by a mean 0.01 eV (0.7%). Like atoms' core levels in the perfect cells differ by up to 0.04 eV, and mostly by under 0.01, so a shift of under 0.1 eV means little. Searching 61 defects again, with three times the random moves, found a lower state at 7 of their 183 stable charges (4%).", "notes": ["In our tests on a few gas molecules, the frozen core of this PAW file for Si made Si 2p shifts about 10% larger than all-electron ΔSCF's in PySCF with bonds to F or Cl, and about 20% with bonds to O.", "In our test on one pair of gas molecules, the frozen core of this PAW file for B made the B 1s shift 7% larger than all-electron ΔSCF's in PySCF."], "lines": [{"line": "Si 2p", "atom": "Si1", "which": "the defect's own Si", "neighbours_in_r²SCAN": "4 N at 1.71 to 1.81 Å and 1 Si at 2.18 Å", "against": "the line of Si_B(+1) in the same crystal", "shift_eV": {"r²SCAN": -2.36, "HSE06": -2.41, "PBEsol": -2.23}, "agreement_between_methods": "The three methods agree on the sign. They span 0.18 eV, or 8% of their mean size.", "parts_in_r²SCAN_eV": {"initial_state": -1.91, "screening": -0.45}, "alignment_and_images_included_in_r²SCAN_eV": -0.43, "reference_sites_in_r²SCAN": [{"neighbours": "4 N at 1.68 Å", "Bader_charge_e": 3.08}]}, {"line": "N 1s", "atom": "N7", "which": "the N whose bonds the defect changes most, or one of several such, which is on or near a site of its own, 1.7 Å from the nearest part of the defect", "neighbours_in_r²SCAN": "2 B at 1.48 Å and 2 Si at 1.74 Å", "against": "the line of N in the perfect crystal", "shift_eV": {"r²SCAN": -0.94, "HSE06": -1.04, "PBEsol": -0.87}, "agreement_between_methods": "The three methods agree on the sign. They span 0.17 eV, or 18% of their mean size.", "parts_in_r²SCAN_eV": {"initial_state": -0.72, "screening": -0.22}, "alignment_and_images_included_in_r²SCAN_eV": 0.19, "reference_sites_in_r²SCAN": [{"neighbours": "4 B at 1.56 Å", "Bader_charge_e": -2.19}]}, {"line": "B 1s", "atom": "B10", "which": "of the B at and around the defect, the one with the largest initial-state shift, which is on or near a site of its own, 2.4 Å from the nearest part of the defect", "neighbours_in_r²SCAN": "4 N at 1.57 to 1.58 Å", "against": "the line of B in the perfect crystal", "shift_eV": {"r²SCAN": 0.19, "HSE06": 0.23, "PBEsol": 0.2}, "agreement_between_methods": "The three methods agree on the sign. They span 0.04 eV, or 19% of their mean size.", "parts_in_r²SCAN_eV": {"initial_state": 0.34, "screening": -0.15}, "alignment_and_images_included_in_r²SCAN_eV": 0.19, "reference_sites_in_r²SCAN": [{"neighbours": "4 N at 1.56 Å", "Bader_charge_e": 2.19}]}], "structure_in_r²SCAN": {"shape": "One Si lies on a 4-fold site of B, with 4 N at 1.71 to 1.81 Å and 1 Si at 2.18 Å. One Si lies on a 4-fold site of B, with 4 N at 1.71 to 1.81 Å and 1 Si at 2.18 Å. Those two atoms are 2.18 Å apart.", "largest_force_eV_per_Å": 0.03, "triplet_above_the_closed_shell_at_this_structure_and_k_point_eV": 2.27, "nearest_and_most_shifted_atoms": {"columns": "atom, x, y and z (Å from the defect's middle), and initial-state shift (eV; B 1s, N 1s and Si 2p) from its own site in the perfect crystal, or for one of the defect's own atoms from its reference", "rows": ["Si1 0.000 -0.772 0.772 -1.91", "Si2 0.000 0.772 -0.772 -1.92", "N3 0.895 1.959 0.074 -0.17", "N4 0.895 -0.074 -1.958 -0.17", "N5 0.896 0.075 1.959 -0.17", "N6 0.896 -1.958 -0.075 -0.17", "N7 -1.359 0.001 -0.001 -0.72", "N8 -1.021 -1.828 1.828 -0.07", "N9 -1.022 1.828 -1.828 -0.08", "B10 1.734 0.922 0.922 +0.34", "B11 1.734 -0.922 -0.922 +0.34", "B12 -0.085 0.932 2.762 +0.10", "B13 -0.086 2.762 0.932 +0.10", "B14 -0.085 -2.762 -0.932 +0.10", "B15 -0.086 -0.932 -2.762 +0.10", "B16 1.745 -0.897 2.766 +0.01", "N17 -1.000 1.803 1.803 +0.20", "N18 -1.000 -1.803 -1.803 +0.20"]}, "references": {"Si_B(+1)": "One Si lies on a 4-fold site of B, with 4 N at 1.68 Å."}, "primitive_cell_Å": ["1.8049 -1.8049 0.0000", "-1.8049 0.0000 -1.8049", "1.8049 1.8049 0.0000"], "supercell_matrix": [[-3, 0, 3], [-3, 0, -3], [-3, -6, -3]], "nearest_image_Å": 10.8}, "run_times": ["r²SCAN relaxation in VASP, with core levels and a triplet's single point, 2 runs (216 atoms): 377 to 394 s each on 16 vCPUs (AMD EPYC, Intel Xeon).", "r²SCAN relaxation of the perfect cell in VASP, with core levels (216 atoms): 154 s on 16 vCPUs (AMD EPYC).", "r²SCAN single point in VASP, and its Bader charges in critic2, 3 runs (216 atoms): 120 to 182 s each on 16 vCPUs (AMD EPYC, Intel Xeon).", "r²SCAN single points without a core hole and with each, in VASP, from a semilocal warm-up, 4 runs (216 atoms): 161 to 410 s each on 16 vCPUs (AMD EPYC).", "HSE06 single point without a core hole, in VASP, from a semilocal warm-up, 3 runs (216 atoms): 555 to 752 s each on 16 vCPUs (AMD EPYC, Intel Xeon).", "HSE06 single point with a core hole, in VASP, from a semilocal warm-up, 6 runs (216 atoms): 319 to 755 s each on 16 vCPUs (AMD EPYC, Intel Xeon).", "PBEsol single points without a core hole and with each, in VASP, from a semilocal warm-up, 4 runs (216 atoms): 101 to 182 s each on 16 vCPUs (AMD EPYC).", "PBEsol single point without a core hole, in VASP, from a semilocal warm-up (216 atoms): 150 s on 16 vCPUs (AMD EPYC)."]}